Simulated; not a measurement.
{"material": "amorphous Mg₀.₈Al₀.₂O₁.₁ on SiGe₃", "family": "amorphous insulators on silicon, germanium and other cubic channels", "design": {"channel": "SiGe3", "host": "Mg", "guest": "Al", "share": 0.2, "nitrogen": 0}, "what": "one periodic stack of amorphous Mg₀.₈Al₀.₂O₁.₁ and SiGe₃(001), with two interfaces", "formula": "Al14Mg56Ge64O93Si24", "method": "A stack is periodic, with two abrupt interfaces on SiGe₃(001), and has no native oxide, interlayer, hydrogen or fixed charge. The insulator has just enough extra anions to take the electrons of the faces' cut bonds. The channel is an unstrained, ordered cell of eight atoms, and not a random alloy. The insulator was melted and quenched between the faces by the learned potential PET-MAD, with every mass set to 25 u, under restraints that keep the channel whole, its back bonds free of anions, the anions apart and the film unpolarised. Then r²SCAN relaxed it for up to about eight steps at one k-point, with the channel's inner planes held, and lined up the two sides by the potentials at their atoms. The insulator's edges are medians over 6 cells of the glass alone, which PET-MAD quenched and r²SCAN relaxed. They are from PBE0 with 1/ε∞ of exact exchange, in one snapshot of PET-MAD's zero-point and 300 K vibrations. The channel's edges are HSE06's at r²SCAN's lattice, with the valence edge raised as spin–orbit coupling raises r²SCAN's. The code is our DFT code, but for the channel's lattice and spin–orbit shift and the glass's ε∞, which are VASP's.", "check_against_measurements": {"summary": "This method failed its check, against internal photoemission from one group on 12 channels and photoemission from seven groups on silicon. Between channels, a change in the insulator's conduction edge over the channel's valence edge was 0.68 eV off (root mean square), where 0.5 was allowed and predicting no change gives 0.70. A change of insulator was 0.69 eV off for electrons, against 0.64, and 0.87 for holes, against 0.92. Without silica, both were about twice as far off as predicting no change. Against internal photoemission, the conduction edges of insulators other than silica lay 0.5 eV too low on silicon, on average, and 0.5 eV too high on germanium. Barriers for holes were 0.7 eV too high on average, and Al₂O₃'s and HfO₂'s on silicon 0.9 to 2.3 eV too high. Nine of the alloy channels weren't compared, SiGe among them. The channel's gap, which the barrier for electrons subtracts, is unchecked, as are the density, the permittivity and the bonds.", "properties": {}}, "caveats": ["The potential feels no long-range field, and it sets where the ions near the interface end up, and so the interface's dipole. Melting eight pairs again in r²SCAN moved their mean barriers by up to 0.7 eV, and the standard errors leave that out.", "A stack has a gap if r²SCAN gives it over 0.3 eV at its one k-point. The others are averaged in, and the mean is unsound if they are the majority.", "By our own rule, a cell is partly crystallised if its cations' strongest Bragg peak is over half a perfect crystal's. Glassy ones have 0.15 to 0.4 of it, and some lie between.", "The hybrid's gaps of these glasses can miss those of real films by about 2 eV either way. Silica's is 9.9 eV against a measured 8.9 (Afanas'ev and Stesmans, 2000)."], "this_stack": {"electron_barrier_ev": 1.758, "hole_barrier_ev": 3.491, "r2scan_gap_at_one_k_point_ev": 1.111}, "mean_of_all_stacks": {"electron_barrier_ev": 1.978, "hole_barrier_ev": 3.273, "percent_with_a_gap": 100.0}, "partly_crystallised": false, "strongest_bragg_peak_of_the_cations": 0.175, "mean_atom_of_the_channel_faces": {"bonds_to_insulator_anions": 2.125, "bonds_to_insulator_cations": 0.25, "bonds_along_the_face": 0.0, "share_with_under_four_bonds": 0.0}, "largest_force_left_ev_angstrom": 0.077, "quench_ps": 14.4, "structure_from_learned_potential": {"lattice_angstrom": [[11.229, 0.0, 0.0], [0.0, 11.229, 0.0], [0.0, 0.0, 31.417]], "sites_fractional": [["Ge", 0.9974, 0.0004, 0.4437], ["Ge", 0.2624, 0.2797, 0.4514], ["Ge", 0.9849, 0.4919, 0.4348], ["Ge", 0.2418, 0.7632, 0.4573], ["Ge", 0.4799, 0.9714, 0.456], ["Ge", 0.7647, 0.2756, 0.442], ["Ge", 0.482, 0.4917, 0.4458], ["Ge", 0.7962, 0.7773, 0.4472], ["Ge", 0.3719, 0.1195, 0.4093], ["Ge", 0.3613, 0.6327, 0.4033], ["Ge", 0.8706, 0.1255, 0.4002], ["Ge", 0.8716, 0.6337, 0.3949], ["Si", 0.1298, 0.3741, 0.3988], ["Si", 0.1314, 0.8795, 0.4018], ["Si", 0.6228, 0.3844, 0.4008], ["Si", 0.6268, 0.8738, 0.408], ["Si", 0.252, 0.0024, 0.3593], ["Si", 0.2509, 0.5013, 0.3572], ["Si", 0.7432, 0.9962, 0.3597], ["Si", 0.746, 0.5018, 0.3562], ["Ge", 0.002, 0.2489, 0.357], ["Ge", 0.0088, 0.7572, 0.3562], ["Ge", 0.498, 0.2478, 0.3607], ["Ge", 0.503, 0.7498, 0.3604], ["Ge", 0.1264, 0.1236, 0.3127], ["Ge", 0.3736, 0.3764, 0.3127], ["Ge", 0.1264, 0.6236, 0.3127], ["Ge", 0.3736, 0.8764, 0.3127], ["Ge", 0.6264, 0.1236, 0.3127], ["Ge", 0.8736, 0.3764, 0.3127], ["Ge", 0.6264, 0.6236, 0.3127], ["Ge", 0.8736, 0.8764, 0.3127], ["Ge", 0.0014, 0.9986, 0.2671], ["Ge", 0.2486, 0.2514, 0.2671], ["Ge", 0.0014, 0.4986, 0.2671], ["Ge", 0.2486, 0.7514, 0.2671], ["Ge", 0.5014, 0.9986, 0.2671], ["Ge", 0.7486, 0.2514, 0.2671], ["Ge", 0.5014, 0.4986, 0.2671], ["Ge", 0.7486, 0.7514, 0.2671], ["Ge", 0.3736, 0.1236, 0.2224], ["Ge", 0.3736, 0.6236, 0.2224], ["Ge", 0.8736, 0.1236, 0.2224], ["Ge", 0.8736, 0.6236, 0.2224], ["Si", 0.1264, 0.3764, 0.2224], ["Si", 0.1264, 0.8764, 0.2224], ["Si", 0.6264, 0.3764, 0.2224], ["Si", 0.6264, 0.8764, 0.2224], ["Si", 0.2486, 0.9986, 0.1787], ["Si", 0.2486, 0.4986, 0.1787], ["Si", 0.7486, 0.9986, 0.1787], ["Si", 0.7486, 0.4986, 0.1787], ["Ge", 0.0014, 0.2514, 0.1787], ["Ge", 0.0014, 0.7514, 0.1787], ["Ge", 0.5014, 0.2514, 0.1787], ["Ge", 0.5014, 0.7514, 0.1787], ["Ge", 0.1264, 0.1236, 0.134], ["Ge", 0.3736, 0.3764, 0.134], ["Ge", 0.1264, 0.6236, 0.134], ["Ge", 0.3736, 0.8764, 0.134], ["Ge", 0.6264, 0.1236, 0.134], ["Ge", 0.8736, 0.3764, 0.134], ["Ge", 0.6264, 0.6236, 0.134], ["Ge", 0.8736, 0.8764, 0.134], ["Ge", 0.0055, 0.9928, 0.0881], ["Ge", 0.248, 0.2541, 0.0877], ["Ge", 0.0074, 0.4927, 0.0893], ["Ge", 0.2579, 0.7423, 0.0889], ["Ge", 0.5009, 0.0054, 0.088], ["Ge", 0.7464, 0.2513, 0.0877], ["Ge", 0.5066, 0.498, 0.0862], ["Ge", 0.7528, 0.752, 0.0856], ["Ge", 0.3764, 0.1327, 0.0421], ["Ge", 0.3827, 0.6221, 0.04], ["Ge", 0.8758, 0.1214, 0.0465], ["Ge", 0.8839, 0.614, 0.0434], ["Si", 0.1494, 0.396, 0.0428], ["Si", 0.1374, 0.8657, 0.0459], ["Si", 0.6318, 0.3784, 0.0398], ["Si", 0.6371, 0.8972, 0.0442], ["Si", 0.2756, 0.9762, 0.006], ["Si", 0.2905, 0.5192, 0.9802], ["Si", 0.7678, 0.005, 0.9968], ["Si", 0.788, 0.4692, 0.9987], ["Ge", 0.0073, 0.2612, 0.0119], ["Ge", 0.0524, 0.7045, 0.0027], ["Ge", 0.476, 0.2851, 0.9944], ["Ge", 0.4974, 0.781, 0.0053], ["O", 0.1979, 0.2798, 0.5055], ["O", 0.2214, 0.0169, 0.9594], ["O", 0.9956, 0.7925, 0.5725], ["Mg", 0.3439, 0.3073, 0.5516], ["O", 0.0616, 0.5704, 0.4739], ["Mg", 0.3346, 0.5382, 0.6106], ["O", 0.9853, 0.989, 0.9148], ["Mg", 0.2793, 0.7605, 0.6607], ["O", 0.8526, 0.6597, 0.7311], ["Al", 0.7973, 0.9935, 0.8164], ["Mg", 0.7441, 0.5465, 0.6972], ["O", 0.8364, 0.8441, 0.8054], ["O", 0.2998, 0.7843, 0.8997], ["Al", 0.8852, 0.3384, 0.7618], ["O", 0.9644, 0.3028, 0.5473], ["Mg", 0.4579, 0.9494, 0.6632], ["O", 0.5872, 0.2072, 0.855], ["O", 0.2175, 0.6672, 0.6147], ["O", 0.3646, 0.8664, 0.473], ["Mg", 0.9934, 0.6978, 0.5141], ["O", 0.7069, 0.4086, 0.6433], ["O", 0.7344, 0.0671, 0.9519], ["O", 0.7122, 0.0598, 0.7749], ["Mg", 0.085, 0.9385, 0.5429], ["O", 0.343, 0.0666, 0.6428], ["O", 0.2378, 0.2136, 0.7096], ["O", 0.5814, 0.7033, 0.8731], ["O", 0.3517, 0.3847, 0.9843], ["O", 0.2922, 0.6444, 0.4945], ["Mg", 0.1556, 0.7009, 0.9148], ["Mg", 0.2334, 0.4547, 0.8831], ["O", 0.8385, 0.4093, 0.7153], ["O", 0.8147, 0.6905, 0.4936], ["Mg", 0.9098, 0.1853, 0.5937], ["O", 0.4908, 0.9219, 0.8005], ["Mg", 0.9343, 0.5886, 0.7797], ["Mg", 0.637, 0.2119, 0.7929], ["O", 0.8274, 0.9038, 0.6414], ["Mg", 0.5856, 0.1919, 0.6999], ["O", 0.5903, 0.0202, 0.6918], ["O", 0.3277, 0.3135, 0.8716], ["O", 0.145, 0.8105, 0.5025], ["Mg", 0.3459, 0.2506, 0.7581], ["Mg", 0.3117, 0.8367, 0.5348], ["O", 0.8944, 0.93, 0.7218], ["Mg", 0.6987, 0.0264, 0.6334], ["O", 0.1236, 0.9682, 0.788], ["O", 0.9582, 0.207, 0.741], ["O", 0.0439, 0.2081, 0.9575], ["O", 0.6288, 0.7899, 0.7327], ["O", 0.329, 0.4298, 0.7581], ["O", 0.8726, 0.2738, 0.8849], ["Mg", 0.0044, 0.3473, 0.8473], ["Mg", 0.5291, 0.6897, 0.6928], ["O", 0.511, 0.5156, 0.6132], ["Mg", 0.8309, 0.7588, 0.6073], ["Al", 0.0701, 0.6684, 0.5976], ["O", 0.1264, 0.5143, 0.7209], ["Mg", 0.3096, 0.9552, 0.7837], ["Al", 0.9126, 0.8619, 0.9384], ["Mg", 0.0738, 0.958, 0.8512], ["O", 0.4934, 0.2154, 0.5629], ["O", 0.1768, 0.0908, 0.8799], ["O", 0.3315, 0.4844, 0.551], ["Mg", 0.018, 0.6333, 0.693], ["O", 0.7218, 0.243, 0.4947], ["O", 0.7699, 0.3153, 0.7978], ["O", 0.2884, 0.7775, 0.7993], ["O", 0.3415, 0.4423, 0.6655], ["Mg", 0.6306, 0.1373, 0.5335], ["O", 0.4547, 0.7789, 0.6451], ["Mg", 0.6353, 0.8722, 0.8892], ["Al", 0.5393, 0.7927, 0.5954], ["O", 0.5353, 0.0185, 0.5041], ["Mg", 0.5048, 0.4576, 0.7606], ["Mg", 0.4588, 0.7498, 0.8046], ["O", 0.7539, 0.5238, 0.9537], ["O", 0.0228, 0.7582, 0.9498], ["O", 0.5603, 0.605, 0.7936], ["Mg", 0.5849, 0.9491, 0.7486], ["Mg", 0.2375, 0.0434, 0.6928], ["Mg", 0.1618, 0.4475, 0.7835], ["Mg", 0.4893, 0.0558, 0.8402], ["O", 0.7338, 0.1582, 0.5888], ["O", 0.0867, 0.0657, 0.6618], ["O", 0.3278, 0.5449, 0.9289], ["Al", 0.2801, 0.5108, 0.7114], ["O", 0.7089, 0.6751, 0.6577], ["Mg", 0.8862, 0.7427, 0.8541], ["Mg", 0.6118, 0.2825, 0.6048], ["Mg", 0.9589, 0.3525, 0.9305], ["O", 0.5524, 0.9518, 0.6018], ["O", 0.857, 0.8936, 0.9884], ["Mg", 0.6942, 0.616, 0.5266], ["Mg", 0.7299, 0.3303, 0.8578], ["O", 0.0661, 0.7058, 0.7777], ["Al", 0.1068, 0.0858, 0.9307], ["Al", 0.2503, 0.1994, 0.8466], ["Al", 0.5083, 0.4369, 0.6615], ["O", 0.3815, 0.3794, 0.4679], ["Mg", 0.1793, 0.5129, 0.5175], ["O", 0.5643, 0.5157, 0.706], ["O", 0.5496, 0.7358, 0.9542], ["Al", 0.4132, 0.602, 0.5272], ["O", 0.6122, 0.4535, 0.8688], ["Mg", 0.6926, 0.6633, 0.9302], ["O", 0.9574, 0.6139, 0.633], ["O", 0.9485, 0.3063, 0.6399], ["Mg", 0.2212, 0.7677, 0.7396], ["Mg", 0.6045, 0.1162, 0.9143], ["O", 0.5398, 0.5584, 0.4959], ["Al", 0.8154, 0.3223, 0.6691], ["Mg", 0.1852, 0.0897, 0.6072], ["O", 0.523, 0.2708, 0.7526], ["O", 0.0429, 0.0931, 0.5697], ["O", 0.0694, 0.4307, 0.8958], ["O", 0.2607, 0.975, 0.5647], ["O", 0.8925, 0.3672, 0.9881], ["O", 0.0649, 0.7735, 0.861], ["O", 0.5252, 0.2514, 0.9423], ["Mg", 0.3505, 0.9319, 0.9226], ["O", 0.3367, 0.6584, 0.7101], ["Al", 0.64, 0.5834, 0.8411], ["O", 0.8755, 0.3896, 0.4599], ["Mg", 0.8277, 0.0861, 0.7257], ["O", 0.6724, 0.719, 0.577], ["Mg", 0.4912, 0.3332, 0.8871], ["O", 0.4377, 0.7324, 0.5568], ["O", 0.7245, 0.0072, 0.8657], ["Mg", 0.8602, 0.1001, 0.8902], ["O", 0.1381, 0.2647, 0.8145], ["Mg", 0.431, 0.6799, 0.9107], ["Mg", 0.6801, 0.5589, 0.6101], ["O", 0.7555, 0.1834, 0.682], ["O", 0.3827, 0.8891, 0.986], ["O", 0.507, 0.2801, 0.6558], ["O", 0.3437, 0.1238, 0.8091], ["O", 0.7784, 0.4899, 0.5603], ["O", 0.1091, 0.791, 0.6888], ["O", 0.9825, 0.4296, 0.7921], ["Mg", 0.9467, 0.4537, 0.5919], ["Mg", 0.9872, 0.8598, 0.766], ["O", 0.7924, 0.6152, 0.8253], ["O", 0.9342, 0.0639, 0.8297], ["O", 0.2014, 0.5575, 0.8339], ["O", 0.0534, 0.0774, 0.4887], ["Al", 0.0696, 0.1974, 0.5276], ["Mg", 0.0516, 0.1294, 0.7865], ["Mg", 0.4165, 0.059, 0.5821], ["Mg", 0.8252, 0.3669, 0.5208], ["Mg", 0.3303, 0.2536, 0.6526], ["Al", 0.1647, 0.7043, 0.8223], ["O", 0.0553, 0.5597, 0.5573], ["O", 0.1653, 0.6064, 0.9759], ["O", 0.325, 0.9165, 0.7199], ["O", 0.2453, 0.2525, 0.5982], ["Mg", 0.0649, 0.2285, 0.6862], ["O", 0.801, 0.7901, 0.9071], ["Mg", 0.7304, 0.7185, 0.775], ["O", 0.9028, 0.8865, 0.4661], ["Mg", 0.7728, 0.809, 0.6939], ["Mg", 0.9916, 0.9222, 0.6692], ["O", 0.4973, 0.9857, 0.8978]]}, "structure_after_r2scan": {"lattice_angstrom": [[11.229, 0.0, 0.0], [0.0, 11.229, 0.0], [0.0, 0.0, 31.417]], "sites_fractional": [["Ge", 0.9924, 0.9994, 0.4428], ["Ge", 0.2573, 0.2799, 0.4503], ["Ge", 0.9783, 0.4896, 0.4349], ["Ge", 0.2372, 0.7581, 0.4554], ["Ge", 0.4743, 0.9683, 0.4542], ["Ge", 0.7579, 0.2729, 0.441], ["Ge", 0.4763, 0.4884, 0.4452], ["Ge", 0.792, 0.7767, 0.447], ["Ge", 0.3666, 0.1185, 0.4093], ["Ge", 0.3589, 0.6308, 0.4028], ["Ge", 0.867, 0.1253, 0.4001], ["Ge", 0.8685, 0.6334, 0.3952], ["Si", 0.1258, 0.3764, 0.3989], ["Si", 0.1274, 0.8786, 0.4022], ["Si", 0.6193, 0.3837, 0.4006], ["Si", 0.6235, 0.8734, 0.4077], ["Si", 0.2493, 0.0003, 0.3588], ["Si", 0.2497, 0.5002, 0.3566], ["Si", 0.742, 0.9952, 0.359], ["Si", 0.7446, 0.5008, 0.3558], ["Ge", 0.0008, 0.2482, 0.3568], ["Ge", 0.0067, 0.7558, 0.356], ["Ge", 0.4952, 0.2467, 0.3602], ["Ge", 0.502, 0.748, 0.3597], ["Ge", 0.1264, 0.1236, 0.3127], ["Ge", 0.3736, 0.3764, 0.3127], ["Ge", 0.1264, 0.6236, 0.3127], ["Ge", 0.3736, 0.8764, 0.3127], ["Ge", 0.6264, 0.1236, 0.3127], ["Ge", 0.8736, 0.3764, 0.3127], ["Ge", 0.6264, 0.6236, 0.3127], ["Ge", 0.8736, 0.8764, 0.3127], ["Ge", 0.0014, 0.9986, 0.2671], ["Ge", 0.2486, 0.2514, 0.2671], ["Ge", 0.0014, 0.4986, 0.2671], ["Ge", 0.2486, 0.7514, 0.2671], ["Ge", 0.5014, 0.9986, 0.2671], ["Ge", 0.7486, 0.2514, 0.2671], ["Ge", 0.5014, 0.4986, 0.2671], ["Ge", 0.7486, 0.7514, 0.2671], ["Ge", 0.3736, 0.1236, 0.2224], ["Ge", 0.3736, 0.6236, 0.2224], ["Ge", 0.8736, 0.1236, 0.2224], ["Ge", 0.8736, 0.6236, 0.2224], ["Si", 0.1264, 0.3764, 0.2224], ["Si", 0.1264, 0.8764, 0.2224], ["Si", 0.6264, 0.3764, 0.2224], ["Si", 0.6264, 0.8764, 0.2224], ["Si", 0.2486, 0.9986, 0.1787], ["Si", 0.2486, 0.4986, 0.1787], ["Si", 0.7486, 0.9986, 0.1787], ["Si", 0.7486, 0.4986, 0.1787], ["Ge", 0.0014, 0.2514, 0.1787], ["Ge", 0.0014, 0.7514, 0.1787], ["Ge", 0.5014, 0.2514, 0.1787], ["Ge", 0.5014, 0.7514, 0.1787], ["Ge", 0.1264, 0.1236, 0.134], ["Ge", 0.3736, 0.3764, 0.134], ["Ge", 0.1264, 0.6236, 0.134], ["Ge", 0.3736, 0.8764, 0.134], ["Ge", 0.6264, 0.1236, 0.134], ["Ge", 0.8736, 0.3764, 0.134], ["Ge", 0.6264, 0.6236, 0.134], ["Ge", 0.8736, 0.8764, 0.134], ["Ge", 0.0009, 0.996, 0.0887], ["Ge", 0.248, 0.2541, 0.0873], ["Ge", 0.0055, 0.4946, 0.0883], ["Ge", 0.2549, 0.7443, 0.0896], ["Ge", 0.4979, 0.0058, 0.0884], ["Ge", 0.7457, 0.2509, 0.088], ["Ge", 0.504, 0.4986, 0.0865], ["Ge", 0.7488, 0.7537, 0.0865], ["Ge", 0.3719, 0.1293, 0.0412], ["Ge", 0.3737, 0.6198, 0.041], ["Ge", 0.8688, 0.1182, 0.045], ["Ge", 0.874, 0.6154, 0.0437], ["Si", 0.1441, 0.3904, 0.0406], ["Si", 0.13, 0.8677, 0.0473], ["Si", 0.6265, 0.3741, 0.0402], ["Si", 0.6288, 0.8938, 0.044], ["Si", 0.2661, 0.9738, 0.0056], ["Si", 0.2692, 0.508, 0.986], ["Si", 0.7562, 0.0001, 0.9961], ["Si", 0.78, 0.4674, 0.9996], ["Ge", 0.9998, 0.2573, 0.0103], ["Ge", 0.0388, 0.7106, 0.0058], ["Ge", 0.4739, 0.2785, 0.9935], ["Ge", 0.487, 0.7773, 0.0064], ["O", 0.1898, 0.2796, 0.5041], ["O", 0.2075, 0.0122, 0.9594], ["O", 0.9852, 0.7882, 0.5725], ["Mg", 0.3322, 0.307, 0.5514], ["O", 0.0451, 0.5607, 0.4777], ["Mg", 0.3213, 0.5537, 0.6116], ["O", 0.9683, 0.9842, 0.9149], ["Mg", 0.269, 0.7664, 0.6715], ["O", 0.8282, 0.6479, 0.7321], ["Al", 0.7762, 0.9825, 0.8165], ["Mg", 0.7248, 0.5343, 0.6974], ["O", 0.811, 0.8335, 0.8055], ["O", 0.2849, 0.7707, 0.9016], ["Al", 0.8651, 0.3262, 0.76], ["O", 0.9555, 0.3001, 0.5462], ["Mg", 0.4393, 0.9439, 0.6612], ["O", 0.5626, 0.1911, 0.8524], ["O", 0.1977, 0.6736, 0.6246], ["O", 0.3617, 0.8597, 0.4714], ["Mg", 0.9868, 0.6939, 0.5151], ["O", 0.6936, 0.3998, 0.6406], ["O", 0.7181, 0.0622, 0.9516], ["O", 0.6882, 0.047, 0.7751], ["Mg", 0.0748, 0.9353, 0.5404], ["O", 0.3277, 0.0665, 0.6408], ["O", 0.2159, 0.2088, 0.7072], ["O", 0.572, 0.6834, 0.8781], ["O", 0.3573, 0.3848, 0.9861], ["O", 0.2815, 0.6314, 0.4909], ["Mg", 0.145, 0.6888, 0.9201], ["Mg", 0.2093, 0.443, 0.8859], ["O", 0.8287, 0.4018, 0.713], ["O", 0.8061, 0.6909, 0.4939], ["Mg", 0.895, 0.1797, 0.591], ["O", 0.4568, 0.9068, 0.7939], ["Mg", 0.9019, 0.5734, 0.7826], ["Mg", 0.612, 0.1979, 0.7914], ["O", 0.8084, 0.8937, 0.6411], ["Mg", 0.5646, 0.1838, 0.6976], ["O", 0.575, 0.0113, 0.6898], ["O", 0.3034, 0.3025, 0.8719], ["O", 0.1407, 0.8049, 0.5018], ["Mg", 0.3234, 0.2381, 0.7571], ["Mg", 0.3042, 0.8414, 0.532], ["O", 0.8653, 0.9217, 0.7221], ["Mg", 0.6817, 0.0158, 0.6314], ["O", 0.099, 0.9585, 0.7872], ["O", 0.937, 0.1941, 0.7401], ["O", 0.0291, 0.2039, 0.9558], ["O", 0.599, 0.7766, 0.7327], ["O", 0.3108, 0.4172, 0.7589], ["O", 0.8467, 0.2646, 0.8838], ["Mg", 0.9819, 0.3359, 0.8469], ["Mg", 0.5226, 0.6753, 0.6872], ["O", 0.4956, 0.5211, 0.6161], ["Mg", 0.8168, 0.753, 0.6059], ["Al", 0.0582, 0.6676, 0.6003], ["O", 0.1196, 0.5321, 0.7248], ["Mg", 0.278, 0.9342, 0.7785], ["Al", 0.8998, 0.8542, 0.9374], ["Mg", 0.0529, 0.9496, 0.8509], ["O", 0.4811, 0.2136, 0.5617], ["O", 0.1584, 0.081, 0.8789], ["O", 0.3195, 0.4842, 0.5529], ["Mg", 0.9858, 0.6223, 0.6935], ["O", 0.7138, 0.2423, 0.494], ["O", 0.7446, 0.3046, 0.794], ["O", 0.2567, 0.7591, 0.7953], ["O", 0.3226, 0.4407, 0.6653], ["Mg", 0.6183, 0.1366, 0.5314], ["O", 0.4385, 0.7705, 0.6445], ["Mg", 0.6172, 0.8565, 0.8873], ["Al", 0.5211, 0.7858, 0.5947], ["O", 0.5281, 0.014, 0.5028], ["Mg", 0.4896, 0.443, 0.7615], ["Mg", 0.426, 0.7315, 0.7762], ["O", 0.7458, 0.5149, 0.9533], ["O", 0.0116, 0.7561, 0.9521], ["O", 0.5404, 0.5965, 0.7924], ["Mg", 0.5631, 0.9408, 0.7466], ["Mg", 0.2222, 0.0395, 0.69], ["Mg", 0.1444, 0.4381, 0.7867], ["Mg", 0.4603, 0.0347, 0.8366], ["O", 0.7193, 0.1499, 0.5876], ["O", 0.0697, 0.0515, 0.6601], ["O", 0.2937, 0.5372, 0.9331], ["Al", 0.2708, 0.5032, 0.7132], ["O", 0.6902, 0.6649, 0.6584], ["Mg", 0.8714, 0.7324, 0.8527], ["Mg", 0.5991, 0.2741, 0.6043], ["Mg", 0.9292, 0.3465, 0.9297], ["O", 0.5337, 0.9446, 0.6005], ["O", 0.8438, 0.8888, 0.9873], ["Mg", 0.6834, 0.6149, 0.5256], ["Mg", 0.7057, 0.3184, 0.8547], ["O", 0.0281, 0.6904, 0.7873], ["Al", 0.0914, 0.0788, 0.93], ["Al", 0.2295, 0.1888, 0.8454], ["Al", 0.4879, 0.4303, 0.6609], ["O", 0.3787, 0.3748, 0.4677], ["Mg", 0.168, 0.5053, 0.5182], ["O", 0.5479, 0.5008, 0.7063], ["O", 0.5354, 0.7263, 0.9559], ["Al", 0.399, 0.5973, 0.5258], ["O", 0.584, 0.4369, 0.8647], ["Mg", 0.6799, 0.6554, 0.9303], ["O", 0.9384, 0.6111, 0.6327], ["O", 0.9339, 0.2952, 0.639], ["Mg", 0.1678, 0.7021, 0.7447], ["Mg", 0.5877, 0.1006, 0.9106], ["O", 0.5292, 0.5555, 0.496], ["Al", 0.8, 0.314, 0.6673], ["Mg", 0.1699, 0.083, 0.6054], ["O", 0.5002, 0.2564, 0.7504], ["O", 0.0285, 0.088, 0.5681], ["O", 0.0431, 0.4211, 0.8956], ["O", 0.2489, 0.9766, 0.5619], ["O", 0.8846, 0.3654, 0.9897], ["O", 0.049, 0.7695, 0.8657], ["O", 0.5117, 0.2383, 0.9407], ["Mg", 0.334, 0.9197, 0.9221], ["O", 0.3329, 0.6509, 0.7177], ["Al", 0.6145, 0.5729, 0.8411], ["O", 0.8675, 0.3873, 0.4586], ["Mg", 0.8012, 0.0773, 0.7259], ["O", 0.6558, 0.7136, 0.5767], ["Mg", 0.4689, 0.3161, 0.8852], ["O", 0.4178, 0.727, 0.5565], ["O", 0.705, 0.9961, 0.8663], ["Mg", 0.8407, 0.0904, 0.8902], ["O", 0.1161, 0.255, 0.8141], ["Mg", 0.4146, 0.6646, 0.912], ["Mg", 0.6662, 0.5522, 0.6093], ["O", 0.7356, 0.1789, 0.6818], ["O", 0.3722, 0.8856, 0.9864], ["O", 0.4877, 0.2753, 0.6536], ["O", 0.3188, 0.1132, 0.8069], ["O", 0.7703, 0.4896, 0.5592], ["O", 0.0697, 0.7813, 0.7002], ["O", 0.9617, 0.416, 0.7908], ["Mg", 0.9369, 0.4503, 0.591], ["Mg", 0.9693, 0.8443, 0.7622], ["O", 0.7686, 0.6027, 0.8259], ["O", 0.9118, 0.0559, 0.8297], ["O", 0.1831, 0.5468, 0.8364], ["O", 0.0495, 0.0748, 0.488], ["Al", 0.0633, 0.1947, 0.5273], ["Mg", 0.029, 0.1182, 0.7863], ["Mg", 0.4026, 0.0586, 0.581], ["Mg", 0.8178, 0.3669, 0.5192], ["Mg", 0.3094, 0.2514, 0.6504], ["Al", 0.1433, 0.695, 0.8275], ["O", 0.0538, 0.5568, 0.5609], ["O", 0.1496, 0.6098, 0.983], ["O", 0.3116, 0.9082, 0.7123], ["O", 0.227, 0.2472, 0.5952], ["Mg", 0.0421, 0.2118, 0.6852], ["O", 0.789, 0.7812, 0.9069], ["Mg", 0.7039, 0.7088, 0.776], ["O", 0.8993, 0.8846, 0.4657], ["Mg", 0.7503, 0.8007, 0.6942], ["Mg", 0.969, 0.9138, 0.6712], ["O", 0.4781, 0.9702, 0.8951]]}, "definitions": "The barrier for holes is the channel's valence edge less the insulator's, and that for electrons is the insulator's conduction edge less the channel's. By our own rule, the glass's valence edge passes over one filled level for every 20 anions, which in oxides usually puts it 0.2 to 0.7 eV under the highest, and with nitrogen can put it further. Its conduction edge passes over up to as many empty levels that are spread over fewer than ten atoms.", "run_times": ["r²SCAN and HSE06 on the channel's crystal in our DFT code (8 atoms): 227 s on 16 vCPUs (AMD EPYC).", "melt, quench and vibrations of the glass with PET-MAD, 6 runs (126 atoms): 2,616 to 4,400 s each on 4 vCPUs (AMD EPYC).", "r²SCAN relaxation of the glass in our DFT code, 6 runs (126 atoms): 61 to 354 s each on 16 vCPUs (AMD EPYC, Intel Xeon).", "levels of the glass in our DFT code, once with HSE06 and twice with dielectric-dependent PBE0, 6 runs (126 atoms): 252 to 393 s each on 16 vCPUs (AMD EPYC, Intel Xeon).", "melt and quench of the insulator on the channel with PET-MAD, 10 runs (251 atoms): 642 to 1,968 s each on 16 vCPUs (AMD EPYC, Intel Xeon).", "r²SCAN relaxation of the stack in our DFT code, 10 runs (251 atoms): 176 to 563 s each on 16 vCPUs (AMD EPYC, Intel Xeon)."]}